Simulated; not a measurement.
{"formula": "Ba5In5O12", "space_group": "P-1", "property": "electric field gradients and quadrupole couplings", "method": {"name": "r²SCAN", "program": "dft", "known_error": "In our tests on 74 crystals, 83 quadrupole couplings of various elements lay typically 10% from the measured ones, and within 25% four times in five, though small ones can be far off."}, "notes": ["The gradients are for atoms at rest. Vzz is the tensor's principal value of largest size. A coupling is the size of eQVzz/h, for the isotope's tabulated quadrupole moment Q (Stone, IAEA, INDC(NDS)-0833, 2021). A site's number counts its element's sites in the structure's order.", "Spin–orbit coupling is left out, which can move the gradients at and beside In. In our tests it moved some heavy elements' by next to nothing, and Bi's in Bi₂Se₃ by over half."], "structure": {"cell": {"a": 5.935, "b": 7.238, "c": 9.609, "alpha": 72, "beta": 72.67, "gamma": 88.44}, "sites": [["Ba", "1a", 0, 0, 0], ["Ba", "2i", 0.2008, 0.7876, 0.5995], ["Ba", "2i", 0.3901, 0.5988, 0.2009], ["In", "1c", 0, 0.5, 0], ["In", "2i", 0.1795, 0.2756, 0.6078], ["In", "2i", 0.4093, 0.0863, 0.2073], ["O", "1d", 0.5, 0, 0], ["O", "1g", 0, 0.5, 0.5], ["O", "2i", 0.0552, 0.9718, 0.2713], ["O", "2i", 0.1052, 0.4041, 0.7994], ["O", "2i", 0.3131, 0.2171, 0.3907], ["O", "2i", 0.3155, 0.6845, 0.9122], ["O", "2i", 0.4797, 0.1723, 0.6663]], "relaxed_in": "r²SCAN", "starting_structure": "a calculated one from the Materials Project"}, "values": {"sites": {"Ba1": {"Vzz_1e21_V_per_m2": -17.0, "asymmetry": 0.2, "isotope": "137Ba", "quadrupole_coupling_size_MHz": 97.0, "highest_NQR_line_MHz": 48.8}, "Ba2": {"Vzz_1e21_V_per_m2": -8.96, "asymmetry": 0.61, "isotope": "137Ba", "quadrupole_coupling_size_MHz": 51.2, "highest_NQR_line_MHz": 27.1}, "Ba3": {"Vzz_1e21_V_per_m2": 6.79, "asymmetry": 0.52, "isotope": "137Ba", "quadrupole_coupling_size_MHz": 38.7, "highest_NQR_line_MHz": 20.2}, "In1": {"Vzz_1e21_V_per_m2": 29.8, "asymmetry": 0.07, "Vzz_axis": "at 90° to its shortest bond (to O)", "isotope": "115In", "quadrupole_coupling_size_MHz": 555, "highest_NQR_line_MHz": 92.5}, "In2": {"Vzz_1e21_V_per_m2": -8.99, "asymmetry": 0.75, "Vzz_axis": "at 17° to its shortest bond (to O)", "isotope": "115In", "quadrupole_coupling_size_MHz": 168, "highest_NQR_line_MHz": 26.7}, "In3": {"Vzz_1e21_V_per_m2": 8.42, "asymmetry": 0.25, "Vzz_axis": "at 23° to its shortest bond (to O)", "isotope": "115In", "quadrupole_coupling_size_MHz": 157, "highest_NQR_line_MHz": 26.1}, "O1": {"Vzz_1e21_V_per_m2": 9.15, "asymmetry": 0.32, "isotope": "17O", "quadrupole_coupling_size_MHz": 5.66, "highest_NQR_line_MHz": 1.67}, "O2": {"Vzz_1e21_V_per_m2": 9.9, "asymmetry": 0.42, "isotope": "17O", "quadrupole_coupling_size_MHz": 6.13, "highest_NQR_line_MHz": 1.78}, "O3": {"Vzz_1e21_V_per_m2": 8.34, "asymmetry": 0.38, "isotope": "17O", "quadrupole_coupling_size_MHz": 5.16, "highest_NQR_line_MHz": 1.51}, "O4": {"Vzz_1e21_V_per_m2": 8.55, "asymmetry": 0.29, "isotope": "17O", "quadrupole_coupling_size_MHz": 5.29, "highest_NQR_line_MHz": 1.56}, "O5": {"Vzz_1e21_V_per_m2": 8.55, "asymmetry": 0.06, "isotope": "17O", "quadrupole_coupling_size_MHz": 5.29, "highest_NQR_line_MHz": 1.59}, "O6": {"Vzz_1e21_V_per_m2": 9.79, "asymmetry": 0.59, "isotope": "17O", "quadrupole_coupling_size_MHz": 6.06, "highest_NQR_line_MHz": 1.71}, "O7": {"Vzz_1e21_V_per_m2": 7.81, "asymmetry": 0.58, "isotope": "17O", "quadrupole_coupling_size_MHz": 4.83, "highest_NQR_line_MHz": 1.37}}}, "ground_state": {"method": "r²SCAN", "program": "dft", "energy_above_hull_meV_per_atom": 76, "magnetic_order": "none"}, "notes_on_the_results": {"notes": ["By Löwdin's projections, In1's p orbital along the axis of Vzz holds 0.35 electrons, and the two across it 0.42 each on average; In2's p orbital along the axis of Vzz holds 0.43 electrons, and the two across it 0.41 each on average; In3's p orbital along the axis of Vzz holds 0.41 electrons, and the two across it 0.42 each on average. These counts move charge from anions to cations, so they compare only between sites with like neighbours, and to about 0.03 electron. In our tests an imbalance of under 0.2 electron followed the gradient poorly.", "At Ba1, Ba2, Ba3, O1, O2, O3, O4, O5, O6 and O7, a coarser mesh of k-points may change the gradient by up to a quarter, or by 0.04 × 10²¹ V/m² where it is small.", "The remaining notes are on the crystal's structure and ground state.", "The ground state's Fermi level lies about 1.4 eV above a gap of about 0.8 eV, with 1 electron between them for every 22 atoms."]}, "run_times": {"this_property": ["r²SCAN single point with electric field gradients, 2 runs (22 atoms): 27 s (280 k-points) and 62 s (630 k-points) on 16 vCPUs (AMD EPYC).", "r²SCAN single point (22 atoms, 280 k-points): 52 s on 16 vCPUs (AMD EPYC).", "Together these used 38 vCPU-minutes."]}}